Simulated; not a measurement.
{"formula": "Rb2Hg7", "space_group": "P-3m1", "property": "phonon-limited electrical resistivity", "method": {"name": "Harmonic phonons and their coupling to the electrons by linear response in PBEsol, with spin–orbit coupling, and then the Boltzmann equation, whose result our own script scales to the converged plasma energy", "program": "dft", "known_error": "In our tests on 16 heavy metals it gave 0.6 to 1.3 times the measured resistivities, and typically 0.85 times."}, "notes": ["The mesh of phonons stands for a supercell 13 Å wide. The electrons' smearing of 0.4 eV, with which the phonons were calculated, can hide a weak charge-density wave. For the sums over the Fermi surface, the phonons and their coupling were interpolated onto a much denser mesh.", "The resistivity that is given without an axis is the inverse of the conductivity's mean over directions, the mean free path is a mean too, and the plasma energy a root mean square.", "In our tests on 19 superconductors, which were without spin–orbit coupling, λ in PBEsol missed the value inferred from experiment by a factor of 1.4 on average.", "It's in PBEsol since we don't run r²SCAN's linear response with spin–orbit coupling."], "caution": "Some of these results are doubtful; see the notes after them.", "values": {"resistivity_300K_microohm_cm": 52, "resistivity_by_axis_300K_microohm_cm": {"a": 51, "c": 56}, "resistivity_rise_300K_percent_per_K": 0.34, "resistivity_77K_microohm_cm": 13, "resistivity_of_8nm_wire_along_best_of_three_axes_300K_microohm_cm": 73, "current_weighted_mean_free_path_300K_nm": 4.7, "drude_lifetime_300K_fs": 5.8, "electronic_thermal_conductivity_by_wiedemann_franz_300K_W_per_m_K": 14, "plasma_energy_eV": 4.0, "plasma_energy_by_axis_eV": {"a": 4.2, "c": 3.7}, "root_mean_square_fermi_speed_1e6_m_per_s": 0.73, "states_of_both_spins_at_fermi_level_per_eV_per_atom": 0.33, "electron_phonon_coupling_lambda": 0.73, "transport_electron_phonon_coupling": 0.75, "phonon_energy_below_which_half_of_the_transport_coupling_lies_meV": 3.6, "phonon_energy_below_which_half_of_the_resistivity_at_77K_lies_meV": 3.5}, "structure": {"cell": {"a": 7.043, "c": 6.574}, "sites": [["Rb", "2d", "1/3", "2/3", 0.155], ["Hg", "1a", 0, 0, 0], ["Hg", "6i", 0.1801, 0.8199, 0.6643]], "relaxed_in": "r²SCAN", "starting_structure": "a calculated one from the Materials Project"}, "ground_state": {"method": "r²SCAN", "program": "dft", "energy_above_hull_meV_per_atom": 0, "magnetic_order": "none"}, "notes_on_the_results": {"notes": ["The values aren't for the structure given, but for the one to which it relaxes again in PBEsol without spin–orbit coupling, where its volume is 7.7% smaller.", "Half of λ_tr comes from phonons under 3.6 meV. Phonons this soft may be real, or too soft. In our test, r²SCAN gave Cd such phonons, and two to three times its measured resistivity.", "In μΩ cm, the resistivity is 1207 times the transport coupling, λ_tr, over the square of the plasma energy in eV, times 1.00 for how fully 300 K excites the phonons, and times 0.93 for the rest: the current favours the states that scatter least, and the bands change within kT of the Fermi level. The rise with temperature and the value at 77 K are by Ziman's formula, which at 77 K lay 10 to 80% above the full Boltzmann equation in our tests.", "The wire is a square one along a, the best of three directions at right angles, whose walls scatter every electron diffusely. Wires in other directions may differ: in our two tests on cubic metals, they gave up to 7% more in NiAl, and about twice as much in ReO₃.", "The mean free path isn't scaled to the converged plasma energy, and its convergence with the mesh for the Fermi surface wasn't checked. With an eighth of the points on the mesh for the Fermi surface, the resistivity comes out 2% lower, and changes by up to 2% along single directions, and the wire's differs by 1%. The full mesh's density of states is within 3% of the converged one. The phonons' own mesh wasn't refined. The phonons were calculated directly at none of the wavevectors that would double the primitive cell, so an instability there could be missed."]}, "run_times": {"this_property": ["PBEsol single point, 2 runs (9 atoms): 7 s (48 k-points) and 19 s (486 k-points) on 4 vCPUs (Intel Xeon).", "PBEsol relaxation (9 atoms, 162 k-points, 6 steps): 22 s on 4 vCPUs (Intel Xeon).", "PBEsol+SOC DFPT electron–phonon coupling with its ground state, Boltzmann resistivity and Eliashberg equations (9 atoms, 72 k-points, 9-point q-mesh, 1,944-point fine k- and q-mesh): 97 min on 60 vCPUs (Intel Xeon).", "Together these used 97 vCPU-hours."]}}